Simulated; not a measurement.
{"formula": "Rb3CeY2O6", "space_group": "C2/m", "property": "electric field gradients and quadrupole couplings", "method": {"name": "r²SCAN+U (U = 1 eV on Ce)", "program": "dft", "known_error": "In our tests on 74 crystals, none a known magnet or with a U, 83 quadrupole couplings lay typically 10% from the measured ones, but small ones can be far off, and in four salts with nearly degenerate d orbitals Fe's Mössbauer splittings were mostly 1.6 to 3 times too large."}, "notes": ["The gradients are for atoms at rest. Vzz is the tensor's principal value of largest size. A coupling is the size of eQVzz/h, for the isotope's tabulated quadrupole moment Q (Stone, IAEA, INDC(NDS)-0833, 2021). A site's number counts its element's sites in the structure's order.", "Spin–orbit coupling is left out, which can move the gradients at and beside Ce. In our tests it moved some heavy elements' by next to nothing, and Bi's in Bi₂Se₃ by over half.", "The gradients are those of the magnetic state, whose order, uneven filling of the orbitals or slight distortion can give a site a gradient or an asymmetry that the structure's symmetry forbids. Where it makes a site's atoms differ, the largest is given. An NQR line leaves out the hyperfine field of that order, which would split it.", "The remaining notes are on the crystal's structure and ground state.", "In our tests on UO₂, CeO₂ and CeF₃, the gap in r²SCAN+U was about 1 to 3 eV too narrow (against the measured gaps in Chen and Kaltsoyannis, J. Phys. Chem. C 126, 11426, 2022; Lukens et al., Chemical Science, 2023; and Itoh et al., Journal of Luminescence, 2009).", "r²SCAN+U can choose the wrong magnetic order, or give one to a crystal that really has none."], "caution": "The crystal's structure or ground state is in some doubt; see the notes after the results.", "structure": {"cell": {"a": 6.146, "b": 10.646, "c": 6.83, "beta": 107.45}, "sites": [["Rb", "2a", 0, 0, 0], ["Rb", "4g", 0, 0.3328, 0], ["Ce", "2d", 0, 0.5, 0.5], ["Y", "4h", 0, 0.1666, 0.5], ["O", "4i", 0.214, 0, 0.6773], ["O", "8j", 0.2318, 0.3274, 0.6776]], "relaxed_in": "r²SCAN+U (U = 1 eV on Ce)", "starting_structure": "a calculated one from the Alexandria database"}, "values": {"sites": {"Rb1": {"Vzz_1e21_V_per_m2": -11.7, "asymmetry": 0.05, "Vzz_axis": "at 36° to its shortest bond (to O)", "isotope": "87Rb", "quadrupole_coupling_size_MHz": 37.9, "highest_NQR_line_MHz": 19.0}, "Rb2": {"Vzz_1e21_V_per_m2": -11.6, "asymmetry": 0.01, "Vzz_axis": "at 41° to its shortest bond (to O)", "isotope": "87Rb", "quadrupole_coupling_size_MHz": 37.3, "highest_NQR_line_MHz": 18.7}, "Ce": {"Vzz_1e21_V_per_m2": null}, "Y": {"Vzz_1e21_V_per_m2": 8.26, "asymmetry": 0.0}, "O1": {"Vzz_1e21_V_per_m2": -0.74, "asymmetry": 0.26, "isotope": "17O", "quadrupole_coupling_size_MHz": 0.458, "highest_NQR_line_MHz": 0.136}, "O2": {"Vzz_1e21_V_per_m2": -0.73, "asymmetry": 0.24, "isotope": "17O", "quadrupole_coupling_size_MHz": 0.452, "highest_NQR_line_MHz": 0.134}}}, "ground_state": {"method": "r²SCAN+U", "program": "dft", "energy_above_hull_meV_per_atom": 7, "magnetic_order": "ferromagnetic", "kind_of_order_is_decided_in_this_method": false}, "notes_on_the_results": {"notes": ["In 10²¹ V/m², Vzz comes out as +19.3 (asymmetry 0.01) at Ce. That isn't given as a value, since the f shell may be partly filled, and this calculation can't be relied on for which of its orbitals are filled.", "The remaining notes are on the crystal's structure and ground state.", "The magnetic order is undecided, since the lowest states are too close to rank with confidence.", "The electrons with a U may settle in several states, and this is the lowest that a search found in this cell."]}, "run_times": {"this_property": ["r²SCAN+U single point with electric field gradients (12 atoms, 192 k-points, spin-polarised): 32 s on 16 vCPUs (Intel Xeon)."]}}